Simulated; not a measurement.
{"formula": "GdBiO3", "space_group": "Cm", "property": "refractive index and optical absorption", "method": {"name": "r²SCAN by independent particles, moved to HSE06's gap, without excitons, local fields, phonons or spin–orbit coupling", "program": "dft", "known_error": "We have no test on magnets, and in our tests on 54 other crystals with direct gaps over 1.2 eV, it missed the refractive index measured below the gap by 3% on average."}, "notes": ["In a magnet one shift for all transitions is crude, and those within an ion's own shell, which colour many such crystals, are missing. If p, d or f levels of Bi form a band edge, spin–orbit coupling mixes them, which can brighten a weak or forbidden transition, though not one that parity forbids, and can shrink the spread between polarisations. r²SCAN misplaces the f levels of Gd, so the transitions from or to them are unreliable.", "Spin–orbit coupling, which is left out, narrows the band gap by an estimated 0.18 eV, and may move the onsets by as much.", "The onsets share the error of HSE06's gap. In our tests on 56 compounds of Tl, Pb or Bi, HSE06 without spin–orbit coupling missed the measured gap by 0.5 eV on average, and was usually too wide.", "The remaining notes are on the crystal's structure and ground state.", "With spin–orbit coupling a gap in r²SCAN is usually too narrow, so it needn't be nearer the real one than the gap without.", "r²SCAN can choose the wrong magnetic order, or give one to a crystal that really has none."], "values": {"refractive_index_at_long_wavelengths": 2.09, "electronic_permittivity": 4.37, "refractive_index_at_589_nm": 2.15, "refractive_index_at_589_nm_by_polarisation": {"along a": 2.12, "perpendicular to the ab plane": 2.16, "along b": 2.17}, "birefringence_at_long_wavelengths": 0.044, "birefringence_at_589_nm": 0.045, "abbe_number": 25, "onset_of_direct_absorption_at_1_per_μm_eV": 4.3, "onset_above_band_gap_eV": 0.17, "onset_of_direct_absorption_at_10_per_μm_eV": 4.89, "direct_absorption_at_589_nm_per_μm": 0, "efficiency_of_an_ideal_solar_cell_0.5_μm_thick_by_direct_absorption_percent": 0.0}, "structure": {"cell": {"a": 8.934, "b": 8.694, "c": 4.452, "beta": 89.48}, "sites": [["Gd", "4b", 0, 0.2441, 0], ["Bi", "2a", 0.1872, 0, 0.5162], ["Bi", "2a", 0.7133, 0, 0.64], ["O", "2a", 0.1074, 0, 0.9812], ["O", "2a", 0.4974, 0, 0.856], ["O", "4b", 0.0345, 0.1859, 0.4924], ["O", "4b", 0.2593, 0.3202, 0.9395]], "relaxed_in": "r²SCAN", "starting_structure": "a calculated one from the Alexandria database"}, "ground_state": {"method": "r²SCAN", "program": "dft", "energy_above_hull_meV_per_atom": 72, "magnetic_order": "antiferromagnetic"}, "notes_on_the_results": {"notes": ["Every transition is moved up by 0.76 eV, which makes the least direct gap 4.25 eV, as in HSE06. The band gap in HSE06 is 4.13 eV, and without phonons nothing is absorbed between the two.", "The transition across r²SCAN's least direct gap is forbidden or nearly so: its Kane energy 2|p|²/m is under 0.01 eV. The first transition at that point whose mean Kane energy is 1 eV or more lies 1.18 eV higher.", "Some polarisation reaches 1 per μm at 4.28 eV, and at 4.50 eV all of them do, a spread of 0.21 eV. The first polarisation lies at 10° from a and the last along b, 90° apart.", "Up to 11 eV, the mean ε₂, smoothed, has a peak of 6.3 at 7.0 eV.", "The remaining notes are on the crystal's structure and ground state.", "Without spin–orbit coupling, a wide gap in r²SCAN of an oxide of Bi is typically within about 10% of the measured edge of absorption."]}, "run_times": {"this_property": ["HSE06 single point with band energies (20 atoms, 18 k-points, bands at 4 k-points, spin-polarised): 87 s on 16 vCPUs (AMD EPYC).", "r²SCAN single point with independent-particle optics, 2 runs (20 atoms, 108 k-points, spin-polarised): 65 s (1 k-point for the optics, 83 empty bands) and 32 min (118 empty bands) on 16 vCPUs (AMD EPYC).", "Together these used 9.3 vCPU-hours."]}}